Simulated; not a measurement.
{"series": "Al(CH3CH(CH2)CH3)2(iPr-amd)* → Al(CH3CH(CH2)CH3)(iPr-amd)* + CH3CH(CH2)CH3* (CH3CH(CH2)CH3 is isobutyl, C4H9) (iPr-amd is N,N'-diisopropylacetamidinate, C8H17N2), on the clean faces of conductors", "what_changes": "the face", "about": "These values are gathered from the members' own records, and the series may have further members that aren't given here. A pair of members is compared in the methods that have both. The methods disagree on it if two put it in opposite orders, each by more than any stated margin, and it's otherwise too close to tell if one is within that margin. Signs are counted likewise. A percentage is null where the mean size is within the margin. Agreement between methods doesn't show that they're right.", "quantities": [{"quantity": "the reaction's energy, in eV", "methods_and_checks": ["Plane-wave PAW DFT. rev-vdW-DF2 made the structures and vibrations, from starts that learned potentials proposed, and r²SCAN+rVV10, optB88-vdW and RPBE are single points on those structures. optB88-vdW is close kin to rev-vdW-DF2, so their agreement shows little, and RPBE has no dispersion, so it binds large fragments too weakly. A star marks what is adsorbed. Each fragment is alone in its cell on a clean face, where a film that grows is crowded and rough. Energies are electronic, with no zero-point energy unless they say so. Against 9 binding energies of H, O and small molecules on Ru, Rh and Ir, derived from measurements, the mean absolute error was 0.33 eV (29% of the mean size) in rev-vdW-DF2, 0.49 (43%) in r²SCAN+rVV10, 0.33 (29%) in optB88-vdW and 0.29 (25%) in RPBE. In rev-vdW-DF2, all of them were too strong. RPBE's error is mostly that of NH₃ and two alkanes, which it binds too weakly or not at all. In rev-vdW-DF2, 7 differences between them of over 0.2 eV (0.61 on average) were 25% off, and 100% had the right sign. So rev-vdW-DF2 missed our pass mark (0.2 eV and 25%, with differences under 50% off and 85% right in sign). Trends between faces are barely tested. No measured case had a halogen, a precursor or a large ligand, or was on Mo or a compound. In all 26 whole reactions that were checked against tabulated enthalpies (of metal halides, carbonyls and RuO₄), all four methods put the way from the gaseous precursor to the film too far uphill, by a mean 1.6 to 1.9 eV a molecule (47% to 57% of the mean size). Their spread doesn't show this error, and how it's shared among the steps is unknown."], "members": [{"member": "CoAl(110)", "rev-vdW-DF2": -0.88, "r²SCAN+rVV10": -0.97, "optB88-vdW": -0.76, "RPBE": -1.51}, {"member": "NiAl(100)", "rev-vdW-DF2": -1.29, "r²SCAN+rVV10": -1.32, "optB88-vdW": -1.31, "RPBE": -1.75}, {"member": "NiAl(110)", "rev-vdW-DF2": -0.41, "r²SCAN+rVV10": -0.58, "optB88-vdW": -0.27, "RPBE": 0.39}, {"member": "Ni₂Al₃(10-11)", "rev-vdW-DF2": -1.26, "r²SCAN+rVV10": -1.29, "optB88-vdW": -1.23, "RPBE": -1.36}, {"member": "η₂-CuAl(001)", "rev-vdW-DF2": -1.23, "r²SCAN+rVV10": -1.27, "optB88-vdW": -1.19, "RPBE": -1.26}, {"member": "θ-CuAl₂(001)", "rev-vdW-DF2": -0.61, "r²SCAN+rVV10": -0.52, "optB88-vdW": -0.64, "RPBE": 0.15}, {"member": "θ-CuAl₂(101)", "rev-vdW-DF2": -0.63, "r²SCAN+rVV10": -0.92, "optB88-vdW": -0.52, "RPBE": -0.98}], "agreement": {"margin": 0.05, "all methods but RPBE": {"on_each_member's_sign": {"agree": 7, "disagree": 0}, "on_each_pair's_order": {"agree": 15, "disagree": 2, "too_close_to_tell": 4}}, "all methods": {"on_each_member's_sign": {"agree": 5, "disagree": 2}, "on_each_pair's_order": {"agree": 13, "disagree": 4, "too_close_to_tell": 4}}, "r²SCAN+rVV10 against rev-vdW-DF2": {"on_each_member's_sign": {"agree": 7, "disagree": 0}, "on_each_pair's_order": {"agree": 15, "disagree": 1, "too_close_to_tell": 5}, "mean_difference": -0.08, "mean_absolute_difference_as_percent_of_the_mean_size": 11.7, "mean_absolute_difference_in_changes_between_members_as_percent_of_their_mean_size": 32.6}, "optB88-vdW against rev-vdW-DF2": {"on_each_member's_sign": {"agree": 7, "disagree": 0}, "on_each_pair's_order": {"agree": 18, "disagree": 0, "too_close_to_tell": 3}, "mean_difference": 0.0557, "mean_absolute_difference_as_percent_of_the_mean_size": 7.8, "mean_absolute_difference_in_changes_between_members_as_percent_of_their_mean_size": 19.2}, "RPBE against rev-vdW-DF2": {"on_each_member's_sign": {"agree": 5, "disagree": 2}, "on_each_pair's_order": {"agree": 16, "disagree": 2, "too_close_to_tell": 3}, "mean_difference": -0.00143, "mean_absolute_difference_as_percent_of_the_mean_size": 49.6, "mean_absolute_difference_in_changes_between_members_as_percent_of_their_mean_size": 155.3}}}, {"quantity": "the barrier, as the rise from the reactants to the highest of them, the top and the products, in eV", "methods_and_checks": ["Plane-wave PAW DFT. rev-vdW-DF2 made the structures and vibrations, from starts that learned potentials proposed, and r²SCAN+rVV10, optB88-vdW and RPBE are single points on those structures. optB88-vdW is close kin to rev-vdW-DF2, so their agreement shows little, and RPBE has no dispersion, so it binds large fragments too weakly. A star marks what is adsorbed. Each fragment is alone in its cell on a clean face, where a film that grows is crowded and rough. Energies are electronic, with no zero-point energy unless they say so. Against 15 barriers of small molecules on Ru, Rh, Ir and NiAl, derived from measurements (three are those of functionals that match molecular beams, one of them RPBE), the mean absolute error was 0.41 eV (46% of the mean size) in rev-vdW-DF2, 0.50 (55%) in r²SCAN+rVV10, 0.35 (39%) in optB88-vdW and 0.16 (18%) in RPBE. On average rev-vdW-DF2 put the 7 from the gas 0.56 eV (77%) too low, the 5 splittings on the surface 0.29 eV (31%) too low and the 3 recombinations 0.28 eV (22%) too high. In rev-vdW-DF2, 29 differences between them of over 0.2 eV (0.87 on average) were 58% off, and 86% had the right sign. So rev-vdW-DF2 missed our pass mark (0.2 eV and 25%, with differences under 50% off and 85% right in sign). RPBE met it. Trends between faces are barely tested. No measured case had a halogen, a precursor or a large ligand, or was on Mo or a silicide. In all 26 whole reactions that were checked against tabulated enthalpies (of metal halides, carbonyls and RuO₄), all four methods put the way from the gaseous precursor to the film too far uphill, by a mean 1.6 to 1.9 eV a molecule (47% to 57% of the mean size). Their spread doesn't show this error, and how it's shared among the steps is unknown."], "members": [{"member": "CoAl(110)", "note": "Further bonds part past its top. ", "rev-vdW-DF2": 0.25, "r²SCAN+rVV10": 0.16, "optB88-vdW": 0.39, "RPBE": 0.29}, {"member": "NiAl(100)", "rev-vdW-DF2": 0.56, "r²SCAN+rVV10": 0.64, "optB88-vdW": 0.57, "RPBE": 0.47}, {"member": "NiAl(110)", "rev-vdW-DF2": 0.97, "r²SCAN+rVV10": 0.98, "optB88-vdW": 1.0, "RPBE": 1.41}, {"member": "Ni₂Al₃(10-11)", "rev-vdW-DF2": 0.64, "r²SCAN+rVV10": 0.69, "optB88-vdW": 0.72, "RPBE": 0.73}, {"member": "η₂-CuAl(001)", "rev-vdW-DF2": 0.24, "r²SCAN+rVV10": 0.15, "optB88-vdW": 0.31, "RPBE": 0.13}, {"member": "θ-CuAl₂(001)", "rev-vdW-DF2": 0.9, "r²SCAN+rVV10": 0.91, "optB88-vdW": 0.94, "RPBE": 1.16}, {"member": "θ-CuAl₂(101)", "rev-vdW-DF2": 0.49, "r²SCAN+rVV10": 0.35, "optB88-vdW": 0.59, "RPBE": 0.47}], "agreement": {"margin": 0.05, "all methods but RPBE": {"on_each_member's_sign": {"agree": 7, "disagree": 0}, "on_each_pair's_order": {"agree": 18, "disagree": 0, "too_close_to_tell": 3}}, "all methods": {"on_each_member's_sign": {"agree": 7, "disagree": 0}, "on_each_pair's_order": {"agree": 18, "disagree": 0, "too_close_to_tell": 3}}, "r²SCAN+rVV10 against rev-vdW-DF2": {"on_each_member's_sign": {"agree": 7, "disagree": 0}, "on_each_pair's_order": {"agree": 19, "disagree": 0, "too_close_to_tell": 2}, "mean_difference": -0.0243, "mean_absolute_difference_as_percent_of_the_mean_size": 11.6, "mean_absolute_difference_in_changes_between_members_as_percent_of_their_mean_size": 28.6}, "optB88-vdW against rev-vdW-DF2": {"on_each_member's_sign": {"agree": 7, "disagree": 0}, "on_each_pair's_order": {"agree": 19, "disagree": 0, "too_close_to_tell": 2}, "mean_difference": 0.0671, "mean_absolute_difference_as_percent_of_the_mean_size": 11.6, "mean_absolute_difference_in_changes_between_members_as_percent_of_their_mean_size": 15.7}, "RPBE against rev-vdW-DF2": {"on_each_member's_sign": {"agree": 7, "disagree": 0}, "on_each_pair's_order": {"agree": 19, "disagree": 0, "too_close_to_tell": 2}, "mean_difference": 0.0871, "mean_absolute_difference_as_percent_of_the_mean_size": 25.9, "mean_absolute_difference_in_changes_between_members_as_percent_of_their_mean_size": 67.6}}}]}